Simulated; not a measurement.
{"formula": "CdMnBr4", "space_group": "P2/m", "property": "relaxed structure and formation energy", "method": {"name": "r²SCAN+U+rVV10 (U = 1.7 eV on Mn)", "program": "dft", "known_error": "On oxides and halides with a U in our tests, it missed measured formation enthalpies by 0.03 eV per atom and volumes by 2% on average. Its competing phases and elements may have used any of our builds. Put on one zero, their energies agreed within 0.13 meV per atom in nine of ten, but about one magnetic run in fifty ended in another state."}, "notes": ["A learned potential took the relaxation's first steps, and DFT finished it. No distortion of lower symmetry was looked for, except any that an order of spins or orbitals brings, so the crystal may be unstable against one.", "The hull is built from a list of measured and predicted phases of these elements, in the same method. Most of those were relaxed by a learned potential and then loosely by DFT, which in a few left the potential's cell as it was.", "The energies of the metals with a U, and of O₂, F₂ and Cl₂, each have a shift that is fitted to measured formation enthalpies.", "A label such as Br1 counts that element's sites, in the structure's order.", "The formation energy is relative to hcp Cd, Mn's fitted energy and solid Br₂.", "Its gap is called direct or indirect in the zone of the magnetic cell, which is twice as large as the crystal's primitive cell and folds its bands.", "In our tests on five chlorides and bromides, the gap in r²SCAN with a U was up to 1.5 eV too narrow.", "r²SCAN+U+rVV10 can choose the wrong magnetic order, or give one to a crystal that really has none."], "values": {"formation_energy_eV_per_atom": -1.15, "energy_above_hull_meV_per_atom": 3, "band_gap_eV": 3.25, "gap_is_direct": false, "least_direct_gap_eV": 3.3, "density_g_per_cm3": 4.84, "volume_Å3_per_atom": 27.83, "magnetic_order": "antiferromagnetic", "kind_of_order_is_decided_in_this_method": true, "net_moment_μB_per_formula_unit": 0.0, "dimensions_of_bonding": 2, "is_polar": false, "nearest_neighbours_Å": {"Mn–Br": 2.71, "Cd–Br": 2.77}, "neighbours": {"Cd": "6 Br (4 at 2.77 and 2 at 2.78 Å) [CdBr₆ octahedron]", "Mn": "6 Br at 2.71 Å [MnBr₆ octahedron]", "Br1": "2 Mn at 2.71 Å and 1 Cd at 2.78 Å", "Br2": "1 Mn at 2.71 Å and 2 Cd at 2.77 Å"}, "shortest_distances_of_other_pairs_Å": {"Cd–Cd": 3.92, "Mn–Mn": 3.92, "Cd–Mn": 3.93}, "lowest_mixture_of_other_formulas": [{"formula": "CdBr2", "space_group": "P6_3mc", "share_of_atoms": 0.5, "formation_energy_eV_per_atom": -1.048, "structure_is_from": "the Materials Project"}, {"formula": "MnBr2", "space_group": "P-3m1", "share_of_atoms": 0.5, "formation_energy_eV_per_atom": -1.259, "structure_is_from": "the Materials Project"}], "energy_above_that_mixture_meV_per_atom": 3}, "structure": {"cell": {"a": 6.264, "b": 3.918, "c": 6.805, "beta": 90.05}, "sites": [["Cd", "1a", 0, 0, 0], ["Mn", "1f", 0, 0.5, 0.5], ["Br", "2m", 0.2436, 0, 0.3412], ["Br", "2n", 0.2486, 0.5, 0.8257]], "relaxed_in": "r²SCAN+U+rVV10 (U = 1.7 eV on Mn)", "before_relaxation": {"source": "a calculated one from the Alexandria database", "space_group": "P2/m", "cell": {"a": 6.826, "b": 3.962, "c": 6.919, "beta": 90.1}, "sites": [["Cd", "1a", 0, 0, 0], ["Mn", "1f", 0, 0.5, 0.5], ["Br", "2m", 0.2225, 0, 0.3454], ["Br", "2n", 0.2281, 0.5, 0.8232]]}}, "notes_on_the_results": {"notes": ["Through its 6 Br, Cd shares edges with 2 Cd and 4 Mn. Through its 6 Br, Mn shares edges with 4 Cd and 2 Mn.", "The strongest bonds, judged by their lengths, form layers, and the shortest contact between those is Br–Br at 3.87 Å.", "Another structure of this formula, one from Alexandria in space group C2/m, is level with the crystal, and has nearly the same volume.", "Occupations of the d shells' natural orbitals, out of 1 for each spin, with U = 1.7 eV on Mn: Mn, majority 1.00 × 5 and minority 0.10 × 2, 0.02 × 3."]}, "run_times": {"relaxation_and_ground_state": ["The learned potential PET-OMat, first guess at the structure, which DFT may not use (6 atoms): 16 s on 4 vCPUs (AMD EPYC).", "r²SCAN+U+rVV10 single point, 16 runs (spin-polarised): from 13 s (6 atoms, 54 k-points, light settings) to 29 s (12 atoms, 30 k-points, light settings) on 4 vCPUs (Intel Xeon), summing to 5.3 min.", "r²SCAN+U+rVV10 single point, 6 runs (spin-polarised, light settings): from 7 s (6 atoms, 192 k-points) to 15 s (12 atoms, 90 k-points) on 16 vCPUs (Intel Xeon), summing to 62 s.", "r²SCAN+U+rVV10 relaxation, 4 runs (spin-polarised): from 7 s (6 atoms, 54 k-points, 3 steps) to 15 s (12 atoms, 108 k-points, 2 steps) on 16 vCPUs, summing to 42 s.", "r²SCAN+U+rVV10 single point with band energies, 2 runs (12 atoms, 108 k-points, spin-polarised): 15 s (bands at 26 k-points) and 29 s (bands at 93 k-points) on 16 vCPUs (Intel Xeon).", "Together these used 62 vCPU-minutes."]}}